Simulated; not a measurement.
{"subject": "Si with S on 1.56% of the Si sites (7.7×10²⁰ cm⁻³)", "series": ["Dopants on 1.56% of the Si sites of Si (7.7×10²⁰ cm⁻³)", "S in Si"], "host": {"name": "Si", "space_group": "Fd-3m", "conventional_vectors_ang": {"a": [5.444, 0.0, 0.0], "b": [0.0, 5.444, 0.0], "c": [0.0, 0.0, 5.444]}, "about": "Its lattice was relaxed beforehand in our DFT code, with r²SCAN.", "conduction_edge_at": "0.83 of the way from Γ to X", "valence_edge_at": "Γ"}, "cell": {"about": "One neutral dopant in a periodic cell with the undoped lattice, so the dopants form an ordered array, all of them substitutional, with no pairs, clusters or compensating defects. It doesn't show whether so much can be dissolved, or how much of it would be active in a real sample. In particular, one neutral dopant can't form a negative DX centre by taking another's electron.", "formula": "Si63S", "nearest_dopants_apart_ang": 10.9, "vectors_ang": [[10.889, 0.0, 0.0], [0.0, 10.889, 0.0], [0.0, 0.0, 10.889]]}, "structure": {"method": "r²SCAN in VASP 6.6.1 (our patched build), on a k-mesh of 3×3×3, through Γ, with our own optimiser. PBEsol first relaxed 6 starts with no symmetry in a cell of 64 atoms: the dopant on its site, with its neighbours moved out or in, with a bond broken in either of two ways, and shaken. r²SCAN then relaxed the lowest few there, each with the symmetry that it nearly had, and the best once more with no symmetry and a bond stretched. A form with less symmetry is taken only if it's lower by about 0.03 eV. In r²SCAN, a dopant whose valence differs from the replaced atom's began with a moment, and unless one is given lost it, or was lower without it. A hybrid's own relaxation, which wasn't run, might trap a carrier that this leaves free.", "known_error": "The search can miss a lower form for a dopant with two or more spare electrons. ", "site": "Si site, beside 4 Si", "point_group": "-43m", "keeps_the_site's_symmetry": true, "dopant's_move_ang": 0.0, "bonds_ang": ["Si 2.455", "Si 2.455", "Si 2.455", "Si 2.455"], "the_replaced_atom's_bonds_ang": ["Si 2.357", "Si 2.357", "Si 2.357", "Si 2.357"], "atoms_near_the_dopant_ang": ["S 0.000 0.000 0.000", "Si -1.417 -1.417 -1.417", "Si -1.417 1.417 1.417", "Si 1.417 -1.417 1.417", "Si 1.417 1.417 -1.417", "Si 0.016 2.724 2.724", "Si -0.016 2.724 -2.724", "Si -0.016 -2.724 2.724", "Si 0.016 -2.724 -2.724", "Si 2.724 0.016 2.724", "Si 2.724 -0.016 -2.724", "Si 2.724 2.724 0.016", "Si 2.724 -2.724 -0.016", "Si -2.724 -0.016 2.724", "Si -2.724 0.016 -2.724", "Si -2.724 2.724 -0.016", "Si -2.724 -2.724 0.016"]}, "lattice_strain": {"method": "r²SCAN in VASP 6.6.1 (our patched build): the doped cell's stress, less the undoped cell's and corrected for the plane waves' cutoff and the forces left on its atoms, over the host's stiffness. This is the strain that would free the cell, to first order, averaged over the dopant's orientations. It includes the free carriers' own effect. The bands below are at the undoped lattice, and the gap's further change is the undoped host's under this strain, in r²SCAN.", "known_error": "Against measured lattices, for 17 dopants in Si, Ge, diamond, GaAs, GaSb and two oxides, the median error in the strain over the dopants' density was 0.25 Å³, or 9%, with every sign right, which passed our check. In those oxides, Nb's in SrTiO₃ was 1% too large, and Sn's in In₂O₃ 37% too small. It has no layered host.", "mean_linear_strain_percent": -0.038, "linear_strain_over_the_dopants'_density_ang3": -0.49, "gap's_further_change_eV": -0.002}, "bands": {"method": "Each method is a self-consistent run in VASP 6.6.1 (our patched build) on the structure above, with a Gaussian smearing of 0.08 eV and no spin–orbit coupling. Our own script unfolds its orbitals by projecting them on the host's Bloch states. A doped cell's band edge is where most of the weight of the host's edge state has gone, so the dopant's own states may lie in the gap beyond it. Where the dopant splits degenerate states, an edge or valley is the mean of those that fold onto one k-point of the cell. Changes are from the same cell with no dopant, and an edge's own shift is against the mean potential at the cores of the host's atoms beyond the dopant's neighbours. A share on an atom is that of the weight within all the atoms' spheres. Carriers count as free where over half of their orbital (or 35%, if that gives a whole number of them) lies on the host's few states nearest the edge, or nearly all on its nearest dozen, and the edge itself holds some. Two filled orbitals that share one such state evenly count as one. The plane waves reach 330 eV, with the PAW files S_GW and Si_GW. Levels are from the doped cell's valence edge, and their ranges are over the k-points that were run. The dopant's own are the states with over a quarter of their weight on it, within the energies that were looked at. For these levels, an edge that isn't well defined is taken as the undoped cell's, aligned by the potential at the cores, or, in a cell with no free carriers or partly filled band, as its lowest empty level, if that is higher.", "known_error": "Which of a dopant's carriers are bound, and its own levels, weren't checked against measurements, and one dopant in a cell can't be a mixture of charge states. Mo on 6.25% of In₂O₃'s In sites has no free electrons here in HSE06, though measured Mo-doped films have 2 to 5×10²⁰ cm⁻³. In our tests on F in ZnO and Al in Si, a cutoff of 620 eV with finer grids moved the meta-GGAs' change of gap, Fermi level and mass by at most 1%. For Al in 54 atoms of Si, a finer k-mesh moved HSE06's by 3%, 1% and under 1%. The array's shape matters. For 147 dopants in two shapes of cell, scaled to one concentration, r²SCAN's change of gap differed by a median of 0.012 eV (28% of it), and for one in ten by over 0.04 eV, or more than its own size.", "HSE06, a screened hybrid": {"k_mesh": "2×2×2, shifted off Γ", "spin": "It was run without spin.", "outcome": "The dopant mixes so strongly with the host's conduction band that its electrons are neither clearly free nor clearly bound, so they are given no number, Fermi level or mass.", "undoped_gap_eV": 1.142, "conduction_edge": {"note": "It isn't well defined, since the dopant spreads its weight over levels that lie well apart.", "split_between": [{"shift_eV": -0.307, "weight_percent": 47}, {"shift_eV": 0.029, "weight_percent": 26}, {"shift_eV": 0.28, "weight_percent": 24}]}, "valence_edge": {"shift_eV": -0.093, "weight_kept_percent": 96, "on_the_dopant_percent": 1.5}, "gap_between_the_cell's_filled_and_empty_bands_at_the_k_points_run_eV": 0.026, "impurity_bands_in_the_gap": [{"range_at_its_few_k_points_eV": [0.6, 1.16], "on_the_dopant_percent": 15, "on_its_neighbours_percent": 36, "can_hold_electrons": 2}], "energies_looked_at_eV": [-1.2, 3.2], "notes": ["Its k-mesh is too coarse to give a wide band's mean level or filling, and may part one such band into several entries."]}, "r²SCAN, a meta-GGA": {"k_mesh": "6×6×6, shifted off Γ", "spin": "It was started with a moment, and lost it.", "outcome": "The dopant mixes so strongly with the host's conduction band that its electrons are neither clearly free nor clearly bound, so they are given no number, Fermi level or mass.", "undoped_gap_eV": 0.779, "conduction_edge": {"note": "It isn't well defined, since the dopant spreads its weight over levels that lie well apart.", "split_between": [{"shift_eV": -0.227, "weight_percent": 57}, {"shift_eV": 0.028, "weight_percent": 18}, {"shift_eV": 0.292, "weight_percent": 22}]}, "valence_edge": {"shift_eV": -0.096, "weight_kept_percent": 96, "on_the_dopant_percent": 1.6}, "impurity_bands_in_the_gap": [{"mean_eV": 0.8, "range_eV": [0.37, 0.97], "filled_percent": 89, "on_the_dopant_percent": 14, "on_its_neighbours_percent": 35, "can_hold_electrons": 2}], "energies_looked_at_eV": [-1.2, 2.4]}, "TASK, a meta-GGA made for band gaps": {"k_mesh": "6×6×6, shifted off Γ", "spin": "It was started with a moment, and lost it.", "outcome": "The dopant mixes so strongly with the host's conduction band that its electrons are neither clearly free nor clearly bound, so they are given no number, Fermi level or mass.", "undoped_gap_eV": 1.024, "conduction_edge": {"note": "It isn't well defined, since the dopant spreads its weight over levels that lie well apart.", "split_between": [{"shift_eV": -0.285, "weight_percent": 51}, {"shift_eV": -0.008, "weight_percent": 19}, {"shift_eV": 0.284, "weight_percent": 27}]}, "valence_edge": {"shift_eV": -0.105, "weight_kept_percent": 96, "on_the_dopant_percent": 1.7}, "impurity_bands_in_the_gap": [{"mean_eV": 0.99, "range_eV": [0.56, 1.17], "filled_percent": 92, "on_the_dopant_percent": 15, "on_its_neighbours_percent": 36, "can_hold_electrons": 2}], "energies_looked_at_eV": [-1.2, 2.8]}, "LAK, a meta-GGA made for gaps and bonding": {"k_mesh": "6×6×6, shifted off Γ", "spin": "It was started with a moment, and lost it.", "outcome": "The dopant mixes so strongly with the host's conduction band that its electrons are neither clearly free nor clearly bound, so they are given no number, Fermi level or mass.", "undoped_gap_eV": 1.137, "conduction_edge": {"note": "It isn't well defined, since the dopant spreads its weight over levels that lie well apart.", "split_between": [{"shift_eV": -0.273, "weight_percent": 47}, {"shift_eV": -0.004, "weight_percent": 23}, {"shift_eV": 0.259, "weight_percent": 27}]}, "valence_edge": {"shift_eV": -0.094, "weight_kept_percent": 96, "on_the_dopant_percent": 1.5}, "gap_between_the_cell's_filled_and_empty_bands_at_the_k_points_run_eV": -0.086, "impurity_bands_in_the_gap": [{"mean_eV": 1.08, "range_eV": [0.68, 1.25], "filled_percent": 93, "on_the_dopant_percent": 15, "on_its_neighbours_percent": 38, "can_hold_electrons": 2}], "energies_looked_at_eV": [-1.2, 2.7], "notes": ["The cell's own gap is negative, as its filled and empty bands overlap."]}}, "run_times": ["PBEsol relaxation of a doped cell in VASP, 6 runs (64 atoms): 230 to 721 s each on 8 vCPUs (AMD EPYC, Intel Xeon).", "r²SCAN relaxation of a doped cell in VASP, 3 runs (64 atoms): 268 to 703 s each on 16 vCPUs (Intel Xeon).", "r²SCAN relaxation of a doped cell in VASP (64 atoms): 1,414 s on 32 vCPUs (Intel Xeon).", "r²SCAN bands of the doped cell in VASP (64 atoms): 407 s on 16 vCPUs (Intel Xeon).", "r²SCAN stress of the doped cell in VASP (64 atoms): 1,376 s on 16 vCPUs (AMD EPYC).", "r²SCAN stress of the undoped cell in VASP (64 atoms): 514 s on 16 vCPUs (AMD EPYC).", "r²SCAN bands of the doped cell in VASP (64 atoms): 554 s on 32 vCPUs (Intel Xeon).", "r²SCAN bands of the undoped cell in VASP (64 atoms): 481 s on 16 vCPUs (AMD EPYC).", "TASK bands of the doped cell in VASP (64 atoms): 559 s on 32 vCPUs (AMD EPYC).", "TASK bands of the undoped cell in VASP (64 atoms): 589 s on 16 vCPUs (AMD EPYC).", "LAK bands of the doped cell in VASP (64 atoms): 623 s on 32 vCPUs (AMD EPYC).", "LAK bands of the undoped cell in VASP (64 atoms): 290 s on 32 vCPUs (Intel Xeon).", "HSE06 bands of the doped cell in VASP (64 atoms): 1,257 s on 32 vCPUs (AMD EPYC).", "HSE06 bands of the undoped cell in VASP (64 atoms): 1,110 s on 32 vCPUs (AMD EPYC).", "HSE06 bands of the undoped cell with carriers in a uniform background in VASP (64 atoms): 942 s on 32 vCPUs (AMD EPYC)."]}